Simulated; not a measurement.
{"formula": "Sr6PtAu3", "space_group": "P2_1/c", "property": "Bader charges", "method": {"name": "r²SCAN, with Bader's analysis of the density", "program": "our DFT code", "known_error": "In our tests on over 100 crystals, our DFT code's and VASP's mean charges of an element differed by 0.01 e in the median, and by about 0.3 e at most, in perchlorates, where our DFT code's match a calculation with all the electrons."}, "notes": ["A Bader charge is not an oxidation state: in a salt it's usually smaller, and in an alloy it also counts how the atoms share the space.", "Our own script averages the atoms' charges, and gives any maximum of the density on a bond between two like atoms of a non-metal or metalloid to those atoms.", "Electrons between the atoms, as in an electride, count as an atom's unless the density has a maximum there.", "The values leave out spin–orbit coupling."], "values": {"mean_charges_e": {"Sr": 1.27, "Pt": -2.14, "Au": -1.83}, "mean_basin_volumes_Å3": {"Sr": 24.3, "Pt": 47.8, "Au": 51.9}}, "structure": {"cell": {"a": 7.579, "b": 8.253, "c": 13.37, "beta": 123.4}, "sites": [["Sr", "4e", 0.088, 0.0523, 0.2449], ["Sr", "4e", 0.2399, 0.686, 0.0741], ["Sr", "4e", 0.3901, 0.1744, 0.0694], ["Pt", "2a", 0, 0, 0], ["Au", "2d", 0.5, 0, 0.5], ["Au", "4e", 0.3026, 0.1074, 0.7545]], "relaxed_in": "r²SCAN", "starting_structure": "a calculated one from the Alexandria database"}, "ground_state": {"method": "r²SCAN", "program": "our DFT code", "energy_above_hull_meV_per_atom": 36, "magnetic_order": "none"}, "run_times": {"this_property": ["Our DFT code, r²SCAN single point with Bader charges (20 atoms, 140 k-points): 55 s on 16 vCPUs (Intel Xeon)."]}}